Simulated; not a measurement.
{"material": "Zr on CdTe(110)", "family": "semiconductors under one contact", "design": {"semiconductor": "CdTe", "face": "(110)", "contact": "Zr"}, "name": "Zr on CdTe(110)", "semiconductor": "CdTe", "semiconductor_face": "(110)", "contact": "Zr", "contact_structure": "hcp", "contact_space_group": "P6_3/mmc", "spin": "none, so any magnetic order is left out", "terminating_element": null, "segregated_element": null, "method": "Periodic cells of alternating semiconductor and contact, each with two interfaces and its own orientation of the contact, which takes the strain. The learned potential PET-MAD chose each cell's endings and arrangement. Our DFT code then relaxed all but the semiconductor's middle in r²SCAN (PAW, 480 eV). A barrier joins r²SCAN's Fermi level to the bulk's HSE06 band edges through the electrostatic potential in that middle, with spin–orbit coupling in the valence edge. It and the interface energy are means of the cell's two interfaces. The interface energy is against the bulk semiconductor and the strained contact, whose strain energy is the learned potential's, at the chemical potentials given, which are in the middle of any range that is left free, and against the pure element for any added atoms. That with no reservoir has each cell at the potentials that favour it least, of those that the two crystals allow. A relaxation has settled once its forces are under 0.12 eV/Å and the next step promises under 0.03 eV, or once they are under 0.35 eV/Å and two steps have gained under 0.03 eV.", "check_against_measurements": {"summary": "The calculated electron barriers were compared with 84 published values, for cleanly laid metals and a few silicides on 16 semiconductors, and their difference between two semiconductors under one contact was 0.42 eV off (root mean square), or 0.38 eV without two partly finished cases. Diamond, SiC, GaN and ZnO were then set aside, as their barriers had been 0.6 to 1.2 eV off in separate checks of changing the contact, and on the other eleven it was 0.30 eV off, against 0.58 eV for predicting none, with barriers that were 0.16 eV too low on average, and nearly 0.4 eV on ZnS, ZnTe and CdTe. The difference between two contacts on one III–V crystal was worse than predicting none, and so was that between two nitrides or other such compounds on Si or Ge. On Ge, counting a later comparison, six of the seven contacts that were calculated under 0.35 eV measure 0.49 to 0.60. The ordered alloys, InAs, GaSb, AlSb, AlP, BP, BAs, BeTe, CdSe, the polar faces of CdS, compound contacts on any of these but Si and Ge, hole barriers, interface energies and the effect of changing the face are unchecked.", "properties": {"electron barrier": {"bar": "missed, with an error in a change of 0.42 eV, against a bar of 0.40 and 1.50 for predicting no change, once two partly finished cases are counted", "least_change_taken_as_resolved": "0.45 eV"}}, "failed": {"a barrier's change between two contacts on one III–V crystal": "an error in a change of 0.22 eV, against a bar of 0.40 and 0.17 for predicting no change", "a barrier's change between two nitrides or other such compounds on Si or Ge": "an error in a change of 0.36 eV, against a bar of 0.40 and 0.26 for predicting no change"}}, "notes": ["every interface is clean and at 0 K; the search lets the outer 3 to 4 Å of each crystal mix, which for a reactive metal can take up most or all of the contact, as that may be only 11 Å thick", "the search is short and can miss the lowest arrangement, and the barriers have no image lowering or band bending", "the k-mesh is shifted to leave out the zone's centre, so states at a band's very edge aren't sampled; a negative barrier means that the Fermi level lies in the band, and its size is rough", "VASP supplied the band edges' small steps from the k-mesh to the true extrema, and the spin–orbit shift"], "caution": "Some of these results are doubtful; see the notes after them.", "electron_barrier_eV": -0.04, "hole_barrier_eV": 1.28, "hse06_band_gap_eV": 1.24, "interface_energy_J_per_m2": -0.04, "interface_energy_with_no_reservoir_J_per_m2": 0.11, "values_are": "means over the cells", "cells_without_a_result": 0, "barrier_standard_error_eV": 0.21, "barrier_standard_error_is": "from the difference between a cell's two interfaces", "chemical_potentials_against_the_elements_eV": {"Cd": -0.57, "Te": -0.57, "Zr": 0.0}, "cells": [{"contact_face": "(0001)", "contact_strains_percent": [6.2, -5.7], "area_angstrom2": 91.3, "formula": "Cd28Te31Zr58", "electron_barrier_eV": -0.04, "hole_barrier_eV": 1.28, "interface_energy_J_per_m2": -0.04, "rough_electron_barriers_at_the_semiconductors_upper_and_lower_faces_from_the_field_in_its_middle_eV": [-0.25, 0.17], "k_mesh": [4, 2, 1], "largest_force_eV_per_angstrom": 0.053, "relaxation_settled": true, "thickest_mixed_layer_angstrom": 0.4, "contact_atoms": 58, "contact_atoms_over_3.6_angstrom_from_the_semiconductors": 34, "structure_from_the_learned_potential": {"lattice_angstrom": [[0.0, 6.561, 0.0], [-13.917, 0.0, 0.0], [-4.986, -3.024, 36.932]], "species": ["Zr", "Zr", "Zr", "Zr", "Zr", "Zr", "Zr", "Zr", "Zr", "Zr", "Zr", "Zr", "Te", "Te", "Zr", "Zr", "Zr", "Zr", "Zr", "Zr", "Te", "Te", "Te", "Cd", "Cd", "Cd", "Cd", "Te", "Te", "Te", "Cd", "Cd", "Cd", "Te", "Te", "Te", "Cd", "Cd", "Cd", "Te", "Te", "Te", "Cd", "Cd", "Cd", "Te", "Te", "Te", "Cd", "Cd", "Cd", "Te", "Te", "Te", "Cd", "Cd", "Cd", "Te", "Te", "Te", "Cd", "Cd", "Cd", "Te", "Te", "Te", "Cd", "Cd", "Cd", "Te", "Cd", "Cd", "Cd", "Te", "Te", "Te", "Te", "Zr", "Zr", "Zr", "Zr", "Zr", "Zr", "Zr", "Zr", "Zr", "Zr", "Zr", "Zr", "Zr", "Zr", "Zr", "Zr", "Zr", "Zr", "Zr", "Zr", "Zr", "Zr", "Zr", "Zr", "Zr", "Zr", "Zr", "Zr", "Zr", "Zr", "Zr", "Zr", "Zr", "Zr", "Zr", "Zr", "Zr", "Zr", "Zr", "Zr"], "cartesian_positions_angstrom": [[-11.444, 0.021, -14.713], [-8.688, 5.257, -14.645], [-0.449, 4.65, -14.634], [-3.18, 2.585, -14.559], [-11.495, 3.402, -14.678], [-8.706, 2.003, -14.606], [-5.909, 0.767, -14.525], [-3.114, 5.944, -14.503], [-0.338, 1.465, -14.472], [-5.914, 3.997, -14.376], [-13.358, 6.16, -12.213], [-10.718, 1.547, -12.25], [-4.971, 5.66, -12.085], [-13.281, 3.146, -12.152], [-7.807, 0.166, -12.142], [-2.25, 4.114, -11.968], [-10.578, 4.893, -12.036], [-7.999, 3.397, -11.931], [-2.289, 0.731, -11.843], [-4.959, 2.18, -11.792], [-11.714, 0.022, -9.876], [-2.895, 2.496, -9.619], [-6.986, 1.79, -9.636], [-8.65, 5.491, -9.581], [-0.663, 5.69, -9.525], [-10.499, 2.927, -9.566], [-3.533, 5.91, -9.361], [-0.042, 4.826, -6.927], [-9.19, 4.908, -6.893], [-4.778, 5.023, -7.034], [-11.569, 3.13, -7.061], [-6.983, 3.162, -6.996], [-2.46, 3.407, -6.774], [-11.598, 1.64, -4.639], [-6.959, 1.64, -4.639], [-2.32, 1.64, -4.639], [-9.278, 0.0, -4.639], [-4.639, 0.0, -4.639], [0.0, 0.0, -4.639], [-9.278, 4.92, -2.32], [-4.639, 4.92, -2.32], [0.0, 4.92, -2.32], [-6.959, 3.28, -2.32], [-2.32, 3.28, -2.32], [-11.598, 3.28, -2.32], [-6.959, 1.64, 0.0], [-2.32, 1.64, 0.0], [-11.598, 1.64, 0.0], [-4.639, 0.0, 0.0], [0.0, 0.0, 0.0], [-9.278, 0.0, 0.0], [-4.639, 4.92, 2.32], [0.0, 4.92, 2.32], [-9.278, 4.92, 2.32], [-2.32, 3.28, 2.32], [-11.598, 3.28, 2.32], [-6.959, 3.28, 2.32], [-2.32, 1.64, 4.639], [-11.598, 1.64, 4.639], [-6.959, 1.64, 4.639], [0.0, 0.0, 4.639], [-9.278, 0.0, 4.639], [-4.639, 0.0, 4.639], [-0.125, 4.901, 6.941], [-9.235, 4.804, 6.924], [-4.509, 5.058, 6.967], [-11.674, 3.354, 6.864], [-6.787, 3.412, 6.83], [-2.361, 3.176, 6.943], [-1.868, 1.827, 9.52], [-4.553, 6.147, 9.614], [-1.2, 5.143, 9.615], [-8.967, 4.769, 9.721], [-11.76, 2.942, 9.796], [-8.618, 1.211, 9.952], [-5.713, 3.187, 9.929], [-12.335, 6.258, 10.175], [-13.772, 2.24, 11.739], [-2.629, 3.516, 11.847], [-2.688, 0.203, 11.914], [-7.983, 3.013, 12.097], [-10.828, 1.151, 12.082], [-5.398, 1.371, 12.117], [-10.93, 4.414, 12.12], [-5.299, 4.834, 12.256], [-8.099, 6.17, 12.265], [-13.923, 5.563, 12.404], [-1.632, 1.669, 14.38], [-12.842, 3.684, 14.517], [-4.45, 2.989, 14.603], [-9.972, 2.606, 14.627], [-7.272, 1.196, 14.683], [-1.88, 4.948, 14.605], [-7.236, 4.427, 14.752], [-10.041, 5.852, 14.686], [-4.497, 6.385, 14.746], [-12.736, 0.559, 14.693], [-2.553, 3.519, 17.154], [-2.553, 0.294, 17.13], [-5.316, 4.836, 17.277], [-5.377, 1.586, 17.259], [-8.112, 6.17, 17.257], [-10.929, 4.271, 17.205], [-8.167, 2.91, 17.29], [-10.868, 1.014, 17.25], [-13.71, 5.521, 17.178], [-13.693, 2.256, 17.138], [-4.468, 3.152, 19.768], [-4.505, 6.398, 19.834], [-7.232, 4.426, 19.833], [-7.308, 1.171, 19.792], [-10.064, 5.77, 19.787], [-12.829, 3.808, 19.716], [-10.089, 2.477, 19.912], [-12.791, 0.498, 19.78], [-1.69, 5.147, 19.69], [-1.672, 1.82, 19.671]]}, "structure_relaxed_in_r2scan": {"lattice_angstrom": [[0.0, 6.561, 0.0], [-13.917, 0.0, 0.0], [-4.944, -3.028, 36.923]], "species": ["Zr", "Zr", "Zr", "Zr", "Zr", "Zr", "Zr", "Zr", "Zr", "Zr", "Zr", "Zr", "Te", "Te", "Zr", "Zr", "Zr", "Zr", "Zr", "Zr", "Te", "Te", "Te", "Cd", "Cd", "Cd", "Cd", "Te", "Te", "Te", "Cd", "Cd", "Cd", "Te", "Te", "Te", "Cd", "Cd", "Cd", "Te", "Te", "Te", "Cd", "Cd", "Cd", "Te", "Te", "Te", "Cd", "Cd", "Cd", "Te", "Te", "Te", "Cd", "Cd", "Cd", "Te", "Te", "Te", "Cd", "Cd", "Cd", "Te", "Te", "Te", "Cd", "Cd", "Cd", "Te", "Cd", "Cd", "Cd", "Te", "Te", "Te", "Te", "Zr", "Zr", "Zr", "Zr", "Zr", "Zr", "Zr", "Zr", "Zr", "Zr", "Zr", "Zr", "Zr", "Zr", "Zr", "Zr", "Zr", "Zr", "Zr", "Zr", "Zr", "Zr", "Zr", "Zr", "Zr", "Zr", "Zr", "Zr", "Zr", "Zr", "Zr", "Zr", "Zr", "Zr", "Zr", "Zr", "Zr", "Zr", "Zr", "Zr"], "cartesian_positions_angstrom": [[-11.496, -0.039, -14.717], [-8.686, 5.286, -14.629], [-0.474, 4.654, -14.691], [-3.24, 2.536, -14.546], [-11.517, 3.417, -14.697], [-8.738, 1.989, -14.658], [-5.966, 0.819, -14.52], [-3.131, 5.974, -14.513], [-0.402, 1.406, -14.574], [-5.918, 3.986, -14.392], [-13.364, 6.12, -12.234], [-10.733, 1.532, -12.307], [-5.001, 5.612, -12.058], [-13.398, 2.995, -12.187], [-7.866, 0.142, -12.076], [-2.263, 4.135, -11.935], [-10.595, 4.835, -12.096], [-7.971, 3.401, -11.996], [-2.24, 0.752, -11.849], [-4.939, 2.201, -11.793], [-11.67, -0.075, -9.91], [-2.923, 2.494, -9.568], [-6.988, 1.807, -9.624], [-8.629, 5.377, -9.556], [-0.655, 5.764, -9.512], [-10.346, 2.804, -9.621], [-3.505, 5.906, -9.4], [-0.029, 4.82, -6.91], [-9.204, 4.894, -6.85], [-4.774, 5.05, -7.031], [-11.569, 3.028, -7.195], [-6.981, 3.186, -6.994], [-2.464, 3.452, -6.755], [-11.598, 1.64, -4.639], [-6.959, 1.64, -4.639], [-2.32, 1.64, -4.639], [-9.278, 0.0, -4.639], [-4.639, 0.0, -4.639], [0.0, 0.0, -4.639], [-9.278, 4.92, -2.32], [-4.639, 4.92, -2.32], [0.0, 4.92, -2.32], [-6.959, 3.28, -2.32], [-2.32, 3.28, -2.32], [-11.598, 3.28, -2.32], [-6.959, 1.64, 0.0], [-2.32, 1.64, 0.0], [-11.598, 1.64, 0.0], [-4.639, 0.0, 0.0], [0.0, 0.0, 0.0], [-9.278, 0.0, 0.0], [-4.639, 4.92, 2.32], [0.0, 4.92, 2.32], [-9.278, 4.92, 2.32], [-2.32, 3.28, 2.32], [-11.598, 3.28, 2.32], [-6.959, 3.28, 2.32], [-2.32, 1.64, 4.639], [-11.598, 1.64, 4.639], [-6.959, 1.64, 4.639], [0.0, 0.0, 4.639], [-9.278, 0.0, 4.639], [-4.639, 0.0, 4.639], [-0.12, 4.925, 6.944], [-9.262, 4.823, 6.915], [-4.514, 5.058, 6.95], [-11.69, 3.342, 6.914], [-6.812, 3.457, 6.807], [-2.33, 3.178, 6.968], [-1.857, 1.8, 9.542], [-4.572, 6.146, 9.623], [-1.356, 5.138, 9.621], [-8.898, 4.731, 9.732], [-11.808, 2.999, 9.842], [-8.689, 1.249, 9.904], [-5.677, 3.125, 9.907], [-12.404, 6.319, 10.174], [-13.763, 2.205, 11.805], [-2.67, 3.46, 11.908], [-2.702, 0.113, 11.97], [-7.994, 3.019, 12.134], [-10.82, 1.159, 12.109], [-5.38, 1.354, 12.143], [-10.901, 4.473, 12.117], [-5.318, 4.825, 12.232], [-8.087, 6.211, 12.227], [-13.935, 5.532, 12.392], [-1.604, 1.673, 14.382], [-12.802, 3.694, 14.522], [-4.431, 3.008, 14.574], [-9.942, 2.623, 14.627], [-7.252, 1.215, 14.682], [-1.859, 4.943, 14.621], [-7.235, 4.473, 14.701], [-10.023, 5.849, 14.683], [-4.498, 6.394, 14.742], [-12.692, 0.627, 14.644], [-2.564, 3.498, 17.145], [-2.552, 0.298, 17.146], [-5.336, 4.8, 17.226], [-5.401, 1.568, 17.284], [-8.112, 6.181, 17.258], [-10.908, 4.25, 17.245], [-8.166, 2.893, 17.293], [-10.866, 1.01, 17.262], [-13.682, 5.553, 17.15], [-13.694, 2.277, 17.116], [-4.43, 3.158, 19.736], [-4.478, 6.371, 19.777], [-7.239, 4.4, 19.81], [-7.309, 1.151, 19.849], [-10.066, 5.764, 19.82], [-12.804, 3.829, 19.73], [-10.062, 2.463, 19.919], [-12.775, 0.536, 19.759], [-1.642, 5.16, 19.687], [-1.624, 1.838, 19.664]]}}], "notes_on_the_results": {"notes": ["at electron barriers under 0.12 eV the Fermi level is inside r²SCAN's own conduction band, whose electrons may hold the barrier up", "a negative interface energy may mean that the two crystals gain by reacting, or may come from where a free chemical potential was put in its range. The barrier is that of the arrangements found, and another search could give a different one", "the search could add or remove atoms at the chemical potentials given, as if from a reservoir, and the interface energy includes what that gained; had the two crystals been their only source, with pure elements left over, the same cells would give 0.11 J/m², or less if those elements reacted in turn", "the calculated gap is 0.2 to 0.4 eV narrower than the measured one"]}, "run_times": ["structure search with the learned potential PET-MAD (117 atoms): 717 s on 16 vCPUs (AMD EPYC).", "r²SCAN relaxation in our DFT code (117 atoms): 209 s on 16 vCPUs (AMD EPYC).", "r²SCAN single point in our DFT code (117 atoms): 612 s on 16 vCPUs (AMD EPYC)."]}